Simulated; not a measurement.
{"formula": "Sr2Zn4In3Al", "space_group": "P-4m2", "property": "electric field gradients and quadrupole couplings", "method": {"name": "r²SCAN", "program": "dft", "known_error": "In our tests on 74 crystals, 83 quadrupole couplings of various elements lay typically 10% from the measured ones, and within 25% four times in five, though small ones can be far off."}, "notes": ["The gradients are for atoms at rest. Vzz is the tensor's principal value of largest size. A coupling is the size of eQVzz/h, for the isotope's tabulated quadrupole moment Q (Stone, IAEA, INDC(NDS)-0833, 2021). A site's number counts its element's sites in the structure's order.", "Spin–orbit coupling is left out, which can move the gradients at and beside In. In our tests it moved some heavy elements' by next to nothing, and Bi's in Bi₂Se₃ by over half."], "caution": "Some of these results are doubtful; see the notes after them.", "values": {"sites": {"Sr": {"Vzz_1e21_V_per_m2": 2.22, "asymmetry": 0.14, "isotope": "87Sr", "quadrupole_coupling_size_MHz": 16.4, "highest_NQR_line_MHz": 2.73}, "Zn1": {"Vzz_1e21_V_per_m2": -2.27, "asymmetry": 0.0, "isotope": "67Zn", "quadrupole_coupling_size_MHz": 6.69, "highest_NQR_line_MHz": 2.01}, "Zn2": {"Vzz_1e21_V_per_m2": -2.2, "asymmetry": 0.0, "isotope": "67Zn", "quadrupole_coupling_size_MHz": 6.5, "highest_NQR_line_MHz": 1.95}, "Zn3": {"Vzz_1e21_V_per_m2": 0.44, "asymmetry": 0.71, "isotope": "67Zn", "quadrupole_coupling_size_MHz": 1.3, "highest_NQR_line_MHz": 0.362}, "In1": {"Vzz_1e21_V_per_m2": -6.47, "asymmetry": 0.0, "isotope": "115In", "quadrupole_coupling_size_MHz": 121, "highest_NQR_line_MHz": 20.1}, "In2": {"Vzz_1e21_V_per_m2": null}, "Al": {"Vzz_1e21_V_per_m2": -1.59, "asymmetry": 0.0, "Vzz_axis": "along c", "isotope": "27Al", "quadrupole_coupling_size_MHz": 5.64, "highest_NQR_line_MHz": 1.69}}}, "structure": {"cell": {"a": 4.492, "c": 11.408}, "sites": [["Sr", "2g", 0, 0.5, 0.2502], ["Zn", "1a", 0, 0, 0], ["Zn", "1b", 0.5, 0.5, 0], ["Zn", "2g", 0, 0.5, 0.6331], ["In", "1c", 0.5, 0.5, 0.5], ["In", "2g", 0, 0.5, 0.8665], ["Al", "1d", 0, 0, 0.5]], "relaxed_in": "r²SCAN", "starting_structure": "a calculated one from the Alexandria database"}, "ground_state": {"method": "r²SCAN", "program": "dft", "energy_above_hull_meV_per_atom": 60, "magnetic_order": "none"}, "notes_on_the_results": {"notes": ["In 10²¹ V/m², Vzz comes out as −0.54 (asymmetry 0.27) at In2. That isn't given as a value, since it changes much with the k-points.", "By Löwdin's projections, Al's p orbital along the axis of Vzz holds 0.98 electrons, and the two across it 0.77 each on average. These counts move charge from anions to cations, so they compare only between sites with like neighbours, and to about 0.03 electron. In our tests such counts followed large changes of a gradient, but not always those of about 10%.", "At Sr, Zn1, Zn2, Zn3 and In1, a coarser mesh of k-points may change the gradient by up to a quarter, or by 0.04 × 10²¹ V/m² where it is small."]}, "run_times": {"this_property": ["r²SCAN single point with electric field gradients (10 atoms, 1,620 k-points): 24 s on 16 vCPUs (AMD EPYC).", "r²SCAN single point with electric field gradients (10 atoms, 784 k-points): 43 s on 4 vCPUs (AMD EPYC).", "r²SCAN single point (10 atoms, 384 k-points): 34 s on 4 vCPUs (AMD EPYC).", "Together these used 12 vCPU-minutes."]}}